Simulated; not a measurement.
{"material": "amorphous B₀.₉Y₀.₁O₁.₅ on InSb", "family": "amorphous insulators on silicon, germanium and other cubic channels", "design": {"channel": "InSb", "host": "B", "guest": "Y", "share": 0.1, "nitrogen": 0}, "what": "one periodic stack of amorphous B₀.₉Y₀.₁O₁.₅ and InSb(001), with two interfaces", "formula": "In48Y9B81O147Sb40", "method": "A stack is periodic, with two abrupt interfaces on InSb(001), and has no native oxide, interlayer, hydrogen or fixed charge. Both of the channel's faces end in In. The insulator has just enough extra anions to take the electrons of the faces' cut bonds. The insulator was melted and quenched between the faces by the learned potential PET-MAD, with every mass set to 25 u, under restraints that keep the channel whole, its back bonds free of anions, the anions apart and the film unpolarised. Then r²SCAN relaxed it for up to about eight steps at one k-point, with the channel's inner planes held, and lined up the two sides by the potentials at their atoms. The insulator's edges are medians over 6 cells of the glass alone, which PET-MAD quenched and r²SCAN relaxed. They are from PBE0 with 1/ε∞ of exact exchange, in one snapshot of PET-MAD's zero-point and 300 K vibrations. The channel's edges are HSE06's at r²SCAN's lattice, with the valence edge raised as spin–orbit coupling raises r²SCAN's. The code is our DFT code, but for the channel's lattice and spin–orbit shift and the glass's ε∞, which are VASP's.", "check_against_measurements": {"summary": "This method failed its check, against internal photoemission from one group on 12 channels and photoemission from seven groups on silicon. Between channels, a change in the insulator's conduction edge over the channel's valence edge was 0.68 eV off (root mean square), where 0.5 was allowed and predicting no change gives 0.70. A change of insulator was 0.69 eV off for electrons, against 0.64, and 0.87 for holes, against 0.92. Without silica, both were about twice as far off as predicting no change. Against internal photoemission, the conduction edges of insulators other than silica lay 0.5 eV too low on silicon, on average, and 0.5 eV too high on germanium. Barriers for holes were 0.7 eV too high on average, and Al₂O₃'s and HfO₂'s on silicon 0.9 to 2.3 eV too high. Nine of the alloy channels weren't compared, SiGe among them. The channel's gap, which the barrier for electrons subtracts, is unchecked, as are the density, the permittivity and the bonds.", "properties": {}}, "caveats": ["The potential feels no long-range field, and it sets where the ions near the interface end up, and so the interface's dipole. Melting eight pairs again in r²SCAN moved their mean barriers by up to 0.7 eV, and the standard errors leave that out.", "A stack has a gap if r²SCAN gives it over 0.3 eV at its one k-point. The others are averaged in, and the mean is unsound if they are the majority.", "By our own rule, a cell is partly crystallised if its cations' strongest Bragg peak is over half a perfect crystal's. Glassy ones have 0.15 to 0.4 of it, and some lie between.", "The hybrid's gaps of these glasses can miss those of real films by about 2 eV either way. Silica's is 9.9 eV against a measured 8.9 (Afanas'ev and Stesmans, 2000)."], "caution": "Some of these results are doubtful; see the notes after them.", "this_stack": {"electron_barrier_ev": 5.315, "hole_barrier_ev": 3.879, "r2scan_gap_at_one_k_point_ev": 1.159}, "mean_of_all_stacks": {"electron_barrier_ev": 4.911, "hole_barrier_ev": 4.281, "percent_with_a_gap": 100.0}, "partly_crystallised": false, "strongest_bragg_peak_of_the_cations": 0.082, "mean_atom_of_the_channel_faces": {"bonds_to_insulator_anions": 2.562, "bonds_to_insulator_cations": 0.125, "bonds_along_the_face": 0.0, "share_with_under_four_bonds": 0.0}, "largest_force_left_ev_angstrom": 0.465, "quench_ps": 13.8, "structure_from_learned_potential": {"lattice_angstrom": [[13.113, 0.0, 0.0], [0.0, 13.113, 0.0], [0.0, 0.0, 39.08]], "sites_fractional": [["In", 0.0065, 0.0266, 0.4002], ["In", 0.2504, 0.2477, 0.4029], ["In", 0.9915, 0.4745, 0.4174], ["In", 0.222, 0.7412, 0.4232], ["In", 0.495, 0.972, 0.4112], ["In", 0.7395, 0.2707, 0.4297], ["In", 0.472, 0.4737, 0.4183], ["In", 0.7635, 0.7613, 0.4157], ["Sb", 0.1166, 0.3756, 0.37], ["Sb", 0.3853, 0.1162, 0.3728], ["Sb", 0.125, 0.87, 0.3743], ["Sb", 0.3667, 0.6292, 0.3811], ["Sb", 0.627, 0.3805, 0.3796], ["Sb", 0.8529, 0.1482, 0.3771], ["Sb", 0.6311, 0.865, 0.3723], ["Sb", 0.8757, 0.6174, 0.3771], ["In", 0.9914, 0.2437, 0.3333], ["In", 0.2506, 0.9979, 0.3341], ["In", 0.9962, 0.7443, 0.3348], ["In", 0.2536, 0.5068, 0.3353], ["In", 0.5059, 0.2539, 0.3353], ["In", 0.7517, 0.0039, 0.3352], ["In", 0.4927, 0.7433, 0.3356], ["In", 0.7488, 0.5017, 0.3349], ["Sb", 0.125, 0.125, 0.2936], ["Sb", 0.375, 0.375, 0.2936], ["Sb", 0.125, 0.625, 0.2936], ["Sb", 0.375, 0.875, 0.2936], ["Sb", 0.625, 0.125, 0.2936], ["Sb", 0.875, 0.375, 0.2936], ["Sb", 0.625, 0.625, 0.2936], ["Sb", 0.875, 0.875, 0.2936], ["In", 0.0, 0.0, 0.2517], ["In", 0.25, 0.25, 0.2517], ["In", 0.0, 0.5, 0.2517], ["In", 0.25, 0.75, 0.2517], ["In", 0.5, 0.0, 0.2517], ["In", 0.75, 0.25, 0.2517], ["In", 0.5, 0.5, 0.2517], ["In", 0.75, 0.75, 0.2517], ["Sb", 0.125, 0.375, 0.2097], ["Sb", 0.375, 0.125, 0.2097], ["Sb", 0.125, 0.875, 0.2097], ["Sb", 0.375, 0.625, 0.2097], ["Sb", 0.625, 0.375, 0.2097], ["Sb", 0.875, 0.125, 0.2097], ["Sb", 0.625, 0.875, 0.2097], ["Sb", 0.875, 0.625, 0.2097], ["In", 0.0, 0.25, 0.1678], ["In", 0.25, 0.0, 0.1678], ["In", 0.0, 0.75, 0.1678], ["In", 0.25, 0.5, 0.1678], ["In", 0.5, 0.25, 0.1678], ["In", 0.75, 0.0, 0.1678], ["In", 0.5, 0.75, 0.1678], ["In", 0.75, 0.5, 0.1678], ["Sb", 0.125, 0.125, 0.1258], ["Sb", 0.375, 0.375, 0.1258], ["Sb", 0.125, 0.625, 0.1258], ["Sb", 0.375, 0.875, 0.1258], ["Sb", 0.625, 0.125, 0.1258], ["Sb", 0.875, 0.375, 0.1258], ["Sb", 0.625, 0.625, 0.1258], ["Sb", 0.875, 0.875, 0.1258], ["In", 0.9978, 0.0022, 0.0835], ["In", 0.2486, 0.2535, 0.0847], ["In", 0.0078, 0.4922, 0.0824], ["In", 0.2569, 0.7424, 0.0849], ["In", 0.5014, 0.0019, 0.0845], ["In", 0.7556, 0.2482, 0.0824], ["In", 0.4994, 0.501, 0.0839], ["In", 0.7581, 0.746, 0.0852], ["Sb", 0.1442, 0.3772, 0.0374], ["Sb", 0.3821, 0.1363, 0.0447], ["Sb", 0.1394, 0.8788, 0.0467], ["Sb", 0.3824, 0.6286, 0.0408], ["Sb", 0.6261, 0.3775, 0.044], ["Sb", 0.8916, 0.1309, 0.0367], ["Sb", 0.635, 0.878, 0.0459], ["Sb", 0.8852, 0.6266, 0.0439], ["In", 0.0641, 0.2124, 0.9992], ["In", 0.2905, 0.9767, 0.0087], ["In", 0.0324, 0.7411, 0.0078], ["In", 0.2789, 0.5024, 0.9938], ["In", 0.4914, 0.2691, 0.9994], ["In", 0.7236, 0.0304, 0.0052], ["In", 0.5102, 0.7607, 0.0029], ["In", 0.7259, 0.5319, 0.0082], ["B", 0.3457, 0.002, 0.525], ["O", 0.5817, 0.7132, 0.8642], ["O", 0.7866, 0.4958, 0.9622], ["O", 0.2934, 0.8052, 0.4714], ["O", 0.119, 0.1211, 0.7971], ["O", 0.6631, 0.9034, 0.5595], ["O", 0.5029, 0.4609, 0.5543], ["B", 0.591, 0.1196, 0.9676], ["O", 0.4973, 0.1548, 0.9571], ["O", 0.563, 0.8464, 0.8241], ["O", 0.4141, 0.9055, 0.648], ["O", 0.3899, 0.4908, 0.463], ["B", 0.9513, 0.5653, 0.5551], ["O", 0.163, 0.7658, 0.8121], ["B", 0.1873, 0.6019, 0.5871], ["O", 0.978, 0.4066, 0.8491], ["O", 0.4731, 0.0361, 0.5871], ["O", 0.9903, 0.5002, 0.5782], ["B", 0.5938, 0.1177, 0.4614], ["B", 0.5937, 0.6294, 0.9549], ["O", 0.0664, 0.2597, 0.9507], ["B", 0.2133, 0.902, 0.6107], ["Y", 0.996, 0.4875, 0.9056], ["O", 0.288, 0.0787, 0.5391], ["B", 0.3441, 0.978, 0.6479], ["B", 0.919, 0.5868, 0.4936], ["O", 0.4208, 0.6538, 0.8823], ["O", 0.2508, 0.249, 0.7081], ["O", 0.0551, 0.3627, 0.4674], ["B", 0.2448, 0.7443, 0.8325], ["O", 0.1132, 0.602, 0.4253], ["O", 0.3747, 0.289, 0.7514], ["O", 0.2659, 0.9817, 0.6231], ["O", 0.2192, 0.2374, 0.558], ["B", 0.2084, 0.5244, 0.8587], ["O", 0.4351, 0.5548, 0.8153], ["O", 0.8713, 0.7902, 0.7941], ["B", 0.2668, 0.8231, 0.5067], ["Y", 0.7261, 0.6083, 0.8684], ["O", 0.3246, 0.3398, 0.9172], ["O", 0.4256, 0.7609, 0.5733], ["O", 0.746, 0.2144, 0.776], ["O", 0.0849, 0.3059, 0.699], ["O", 0.5278, 0.3129, 0.5139], ["O", 0.9588, 0.8414, 0.6001], ["B", 0.748, 0.3342, 0.5433], ["O", 0.6014, 0.1612, 0.4922], ["B", 0.9794, 0.2966, 0.702], ["B", 0.3454, 0.2412, 0.722], ["O", 0.2206, 0.7453, 0.5229], ["B", 0.5659, 0.1647, 0.6402], ["B", 0.8162, 0.802, 0.8304], ["Y", 0.2654, 0.6531, 0.9084], ["O", 0.1224, 0.0716, 0.4779], ["B", 0.4218, 0.1179, 0.6796], ["B", 0.8377, 0.6903, 0.5879], ["B", 0.3792, 0.8538, 0.4569], ["B", 0.084, 0.4477, 0.5746], ["B", 0.359, 0.6925, 0.5758], ["O", 0.6229, 0.023, 0.9583], ["O", 0.1217, 0.9185, 0.593], ["O", 0.8846, 0.9617, 0.563], ["O", 0.1871, 0.235, 0.4635], ["O", 0.2654, 0.2194, 0.7948], ["O", 0.8715, 0.3489, 0.6278], ["O", 0.6434, 0.1706, 0.9925], ["O", 0.6191, 0.3223, 0.8005], ["O", 0.4279, 0.4123, 0.9828], ["B", 0.1474, 0.8466, 0.7915], ["B", 0.5156, 0.6248, 0.8741], ["O", 0.8351, 0.5566, 0.9073], ["O", 0.748, 0.1085, 0.7021], ["O", 0.3457, 0.356, 0.4274], ["B", 0.0377, 0.8041, 0.4905], ["B", 0.6229, 0.2572, 0.5056], ["B", 0.6999, 0.8396, 0.5843], ["O", 0.146, 0.3693, 0.8293], ["O", 0.3838, 0.3403, 0.8102], ["O", 0.3413, 0.0599, 0.6704], ["B", 0.8866, 0.8715, 0.5787], ["O", 0.2274, 0.4085, 0.4717], ["O", 0.3062, 0.1336, 0.8643], ["B", 0.7842, 0.4639, 0.812], ["B", 0.9493, 0.8076, 0.8735], ["Y", 0.4517, 0.985, 0.946], ["O", 0.3654, 0.9645, 0.8424], ["B", 0.8197, 0.5492, 0.6251], ["B", 0.5136, 0.3865, 0.5358], ["B", 0.043, 0.8903, 0.6133], ["B", 0.0923, 0.5975, 0.9637], ["B", 0.1553, 0.269, 0.7208], ["Y", 0.4289, 0.8134, 0.8559], ["O", 0.1188, 0.6602, 0.5646], ["O", 0.9834, 0.7849, 0.9595], ["O", 0.7211, 0.746, 0.829], ["O", 0.6792, 0.6138, 0.9299], ["O", 0.1487, 0.3904, 0.9174], ["O", 0.8773, 0.7499, 0.8564], ["B", 0.3221, 0.417, 0.4556], ["B", 0.1844, 0.7282, 0.634], ["O", 0.6966, 0.6726, 0.4517], ["B", 0.9541, 0.5482, 0.7963], ["O", 0.2969, 0.6198, 0.5768], ["O", 0.0059, 0.7651, 0.8985], ["O", 0.9023, 0.0607, 0.8382], ["O", 0.046, 0.9023, 0.6477], ["O", 0.9125, 0.093, 0.5231], ["B", 0.3442, 0.2879, 0.7846], ["O", 0.2708, 0.5083, 0.9403], ["B", 0.622, 0.7762, 0.8366], ["O", 0.4471, 0.3278, 0.8735], ["B", 0.7142, 0.3032, 0.7901], ["O", 0.5168, 0.5496, 0.9549], ["B", 0.1386, 0.1439, 0.4539], ["O", 0.8924, 0.3517, 0.4443], ["O", 0.8084, 0.9086, 0.834], ["O", 0.5008, 0.3888, 0.9278], ["O", 0.1231, 0.5609, 0.8731], ["B", 0.9575, 0.1308, 0.8568], ["O", 0.5279, 0.0329, 0.4591], ["B", 0.3485, 0.6018, 0.82], ["O", 0.3819, 0.192, 0.5763], ["B", 0.9593, 0.3143, 0.4682], ["O", 0.8207, 0.6136, 0.4924], ["B", 0.7088, 0.4193, 0.4905], ["O", 0.9261, 0.3738, 0.6853], ["B", 0.1713, 0.2, 0.7813], ["B", 0.9246, 0.7222, 0.771], ["B", 0.9178, 0.8916, 0.4539], ["O", 0.7524, 0.4209, 0.5221], ["B", 0.8526, 0.017, 0.5349], ["O", 0.3572, 0.7333, 0.9443], ["B", 0.0984, 0.1273, 0.9013], ["O", 0.5407, 0.7316, 0.9471], ["O", 0.8039, 0.7971, 0.5776], ["B", 0.3339, 0.0492, 0.8529], ["O", 0.8609, 0.5394, 0.8119], ["B", 0.9535, 0.3176, 0.8676], ["O", 0.2521, 0.5634, 0.8293], ["O", 0.3708, 0.8726, 0.4228], ["O", 0.6497, 0.8179, 0.6117], ["Y", 0.2797, 0.3, 0.8548], ["O", 0.2397, 0.8014, 0.6154], ["O", 0.1225, 0.1325, 0.42], ["O", 0.6314, 0.6474, 0.9894], ["O", 0.1319, 0.9428, 0.8051], ["B", 0.1273, 0.7215, 0.5376], ["O", 0.9281, 0.788, 0.7433], ["O", 0.0899, 0.7368, 0.4626], ["O", 0.1554, 0.0859, 0.9856], ["O", 0.1446, 0.8333, 0.7567], ["O", 0.8672, 0.9594, 0.7609], ["O", 0.1441, 0.7594, 0.6651], ["B", 0.8835, 0.8637, 0.7642], ["B", 0.768, 0.5543, 0.9351], ["O", 0.1304, 0.2492, 0.7543], ["O", 0.7666, 0.992, 0.5176], ["O", 0.7923, 0.3803, 0.7921], ["Y", 0.8458, 0.1257, 0.7501], ["O", 0.9361, 0.2364, 0.4895], ["B", 0.1013, 0.8515, 0.6723], ["O", 0.4561, 0.8527, 0.9117], ["O", 0.565, 0.5373, 0.8741], ["O", 0.2532, 0.7676, 0.8658], ["O", 0.099, 0.8977, 0.4907], ["O", 0.9657, 0.6313, 0.7744], ["B", 0.4477, 0.7664, 0.933], ["B", 0.0609, 0.643, 0.4517], ["O", 0.2967, 0.9085, 0.5226], ["O", 0.6962, 0.5019, 0.4697], ["B", 0.8918, 0.9591, 0.8456], ["O", 0.6421, 0.1455, 0.4321], ["O", 0.887, 0.6461, 0.5621], ["B", 0.4601, 0.1361, 0.5903], ["O", 0.3378, 0.7115, 0.8163], ["O", 0.9753, 0.5882, 0.4624], ["O", 0.8063, 0.3268, 0.572], ["O", 0.4621, 0.8713, 0.4757], ["O", 0.0362, 0.4864, 0.7993], ["O", 0.0391, 0.7544, 0.5221], ["B", 0.6769, 0.9439, 0.5268], ["B", 0.4826, 0.4533, 0.9552], ["O", 0.1722, 0.6339, 0.6222], ["B", 0.8208, 0.3864, 0.5999], ["B", 0.7371, 0.6, 0.4714], ["O", 0.7836, 0.4851, 0.6002], ["O", 0.1403, 0.2243, 0.8964], ["O", 0.1059, 0.6705, 0.9353], ["O", 0.4405, 0.0168, 0.5131], ["O", 0.604, 0.9347, 0.5039], ["O", 0.0755, 0.3502, 0.5617], ["O", 0.6678, 0.1897, 0.6501], ["B", 0.0692, 0.9823, 0.4755], ["O", 0.5151, 0.1061, 0.6631], ["O", 0.4283, 0.9007, 0.9913], ["Y", 0.5289, 0.4201, 0.8316], ["B", 0.0575, 0.4171, 0.8253], ["O", 0.9343, 0.8215, 0.4782], ["B", 0.2973, 0.1662, 0.5578], ["O", 0.8627, 0.5134, 0.6541], ["B", 0.0285, 0.7455, 0.9319], ["O", 0.4198, 0.1903, 0.7043], ["O", 0.9344, 0.2221, 0.719], ["O", 0.1382, 0.0616, 0.9243], ["O", 0.5316, 0.1939, 0.6096], ["O", 0.2759, 0.4685, 0.8798], ["O", 0.8545, 0.887, 0.4271], ["O", 0.9392, 0.3311, 0.9007], ["B", 0.9702, 0.1775, 0.5173], ["O", 0.1156, 0.0113, 0.749], ["O", 0.9454, 0.23, 0.8483], ["O", 0.6914, 0.2534, 0.534], ["B", 0.2547, 0.4263, 0.9161], ["B", 0.5065, 0.9612, 0.4908], ["B", 0.1923, 0.0589, 0.9541], ["Y", 0.4979, 0.8845, 0.6029], ["O", 0.6751, 0.3268, 0.477], ["O", 0.1712, 0.4937, 0.5821], ["O", 0.0297, 0.521, 0.9589], ["B", 0.7065, 0.1497, 0.6776], ["B", 0.4274, 0.3512, 0.9062], ["O", 0.8125, 0.6537, 0.6184], ["O", 0.2875, 0.0144, 0.954], ["O", 0.0577, 0.1939, 0.5343], ["B", 0.1566, 0.3348, 0.4691], ["O", 0.9824, 0.9813, 0.4541], ["O", 0.9696, 0.5482, 0.5206], ["B", 0.1202, 0.2612, 0.5521], ["B", 0.1213, 0.0251, 0.7839], ["O", 0.7038, 0.4863, 0.8323], ["O", 0.1437, 0.624, 0.9929], ["B", 0.124, 0.9139, 0.7355], ["B", 0.1164, 0.2915, 0.9233], ["O", 0.0205, 0.0948, 0.8817], ["B", 0.888, 0.4101, 0.6564], ["O", 0.9654, 0.9063, 0.8636], ["O", 0.1121, 0.904, 0.7017]]}, "structure_after_r2scan": {"lattice_angstrom": [[13.113, 0.0, 0.0], [0.0, 13.113, 0.0], [0.0, 0.0, 39.08]], "sites_fractional": [["In", 0.0062, 0.0255, 0.4041], ["In", 0.2563, 0.2458, 0.4053], ["In", 0.0027, 0.4834, 0.418], ["In", 0.2303, 0.7454, 0.4206], ["In", 0.4966, 0.9635, 0.4184], ["In", 0.7569, 0.2812, 0.4304], ["In", 0.4713, 0.4771, 0.418], ["In", 0.7725, 0.7622, 0.4185], ["Sb", 0.1216, 0.372, 0.3716], ["Sb", 0.39, 0.1089, 0.3769], ["Sb", 0.122, 0.8721, 0.3745], ["Sb", 0.3686, 0.6279, 0.3794], ["Sb", 0.6287, 0.3808, 0.3816], ["Sb", 0.8567, 0.1473, 0.3782], ["Sb", 0.6333, 0.8644, 0.3761], ["Sb", 0.878, 0.6172, 0.3788], ["In", 0.9931, 0.2444, 0.3337], ["In", 0.2518, 0.9989, 0.335], ["In", 0.9957, 0.7439, 0.3349], ["In", 0.2525, 0.5045, 0.335], ["In", 0.5064, 0.2521, 0.337], ["In", 0.751, 0.0035, 0.3362], ["In", 0.4968, 0.7457, 0.3358], ["In", 0.7483, 0.5012, 0.3359], ["Sb", 0.125, 0.125, 0.2936], ["Sb", 0.375, 0.375, 0.2936], ["Sb", 0.125, 0.625, 0.2936], ["Sb", 0.375, 0.875, 0.2936], ["Sb", 0.625, 0.125, 0.2936], ["Sb", 0.875, 0.375, 0.2936], ["Sb", 0.625, 0.625, 0.2936], ["Sb", 0.875, 0.875, 0.2936], ["In", 0.0, 0.0, 0.2517], ["In", 0.25, 0.25, 0.2517], ["In", 0.0, 0.5, 0.2517], ["In", 0.25, 0.75, 0.2517], ["In", 0.5, 0.0, 0.2517], ["In", 0.75, 0.25, 0.2517], ["In", 0.5, 0.5, 0.2517], ["In", 0.75, 0.75, 0.2517], ["Sb", 0.125, 0.375, 0.2097], ["Sb", 0.375, 0.125, 0.2097], ["Sb", 0.125, 0.875, 0.2097], ["Sb", 0.375, 0.625, 0.2097], ["Sb", 0.625, 0.375, 0.2097], ["Sb", 0.875, 0.125, 0.2097], ["Sb", 0.625, 0.875, 0.2097], ["Sb", 0.875, 0.625, 0.2097], ["In", 0.0, 0.25, 0.1678], ["In", 0.25, 0.0, 0.1678], ["In", 0.0, 0.75, 0.1678], ["In", 0.25, 0.5, 0.1678], ["In", 0.5, 0.25, 0.1678], ["In", 0.75, 0.0, 0.1678], ["In", 0.5, 0.75, 0.1678], ["In", 0.75, 0.5, 0.1678], ["Sb", 0.125, 0.125, 0.1258], ["Sb", 0.375, 0.375, 0.1258], ["Sb", 0.125, 0.625, 0.1258], ["Sb", 0.375, 0.875, 0.1258], ["Sb", 0.625, 0.125, 0.1258], ["Sb", 0.875, 0.375, 0.1258], ["Sb", 0.625, 0.625, 0.1258], ["Sb", 0.875, 0.875, 0.1258], ["In", 0.9977, 0.0018, 0.0831], ["In", 0.2462, 0.2545, 0.0845], ["In", 0.005, 0.4928, 0.0817], ["In", 0.255, 0.743, 0.0845], ["In", 0.5045, 0.9987, 0.0851], ["In", 0.7529, 0.2505, 0.0814], ["In", 0.4993, 0.5005, 0.0832], ["In", 0.7578, 0.7454, 0.0852], ["Sb", 0.1368, 0.3734, 0.037], ["Sb", 0.3815, 0.1325, 0.0467], ["Sb", 0.137, 0.8775, 0.0451], ["Sb", 0.376, 0.6247, 0.0404], ["Sb", 0.6235, 0.3782, 0.0414], ["Sb", 0.8847, 0.1263, 0.0368], ["Sb", 0.6298, 0.8706, 0.0452], ["Sb", 0.88, 0.6252, 0.0424], ["In", 0.0539, 0.2082, 0.999], ["In", 0.2909, 0.9778, 0.0089], ["In", 0.0267, 0.7407, 0.0066], ["In", 0.2652, 0.5015, 0.9939], ["In", 0.4829, 0.263, 0.0005], ["In", 0.7175, 0.024, 0.0054], ["In", 0.5015, 0.7563, 0.002], ["In", 0.7204, 0.5356, 0.0049], ["B", 0.3514, 0.0096, 0.5282], ["O", 0.5563, 0.7028, 0.8605], ["O", 0.768, 0.4896, 0.958], ["O", 0.3186, 0.8056, 0.4848], ["O", 0.1033, 0.0824, 0.7986], ["O", 0.6676, 0.9208, 0.5661], ["O", 0.5013, 0.4985, 0.546], ["B", 0.5793, 0.1109, 0.9696], ["O", 0.4871, 0.1483, 0.9588], ["O", 0.5279, 0.8359, 0.8209], ["O", 0.4386, 0.9289, 0.637], ["O", 0.3963, 0.492, 0.4644], ["B", 0.9577, 0.5669, 0.5615], ["O", 0.1234, 0.7278, 0.8133], ["B", 0.2035, 0.5816, 0.5879], ["O", 0.9529, 0.382, 0.8421], ["O", 0.4496, 0.026, 0.5715], ["O", 0.99, 0.5002, 0.5854], ["B", 0.612, 0.131, 0.4645], ["B", 0.5753, 0.6236, 0.9536], ["O", 0.0368, 0.2398, 0.9492], ["B", 0.2245, 0.882, 0.6102], ["Y", 0.9638, 0.4773, 0.9074], ["O", 0.2775, 0.0798, 0.5378], ["B", 0.3552, 0.9848, 0.6408], ["B", 0.9418, 0.5917, 0.4994], ["O", 0.3968, 0.6448, 0.8798], ["O", 0.2149, 0.2293, 0.7077], ["O", 0.0668, 0.3566, 0.4721], ["B", 0.2103, 0.71, 0.8332], ["O", 0.1254, 0.5986, 0.427], ["O", 0.3292, 0.2678, 0.7537], ["O", 0.2665, 0.9696, 0.6211], ["O", 0.2059, 0.2363, 0.5594], ["B", 0.1643, 0.4979, 0.8578], ["O", 0.3946, 0.534, 0.8138], ["O", 0.8464, 0.7801, 0.7926], ["B", 0.2953, 0.8237, 0.5189], ["Y", 0.6978, 0.5951, 0.8616], ["O", 0.3037, 0.3318, 0.9187], ["O", 0.4432, 0.7187, 0.5656], ["O", 0.7097, 0.1933, 0.7741], ["O", 0.0506, 0.296, 0.7034], ["O", 0.5392, 0.3483, 0.5077], ["O", 0.9514, 0.8444, 0.5997], ["B", 0.7494, 0.3452, 0.5473], ["O", 0.5994, 0.1838, 0.4935], ["B", 0.9447, 0.2944, 0.7058], ["B", 0.3089, 0.227, 0.7222], ["O", 0.2421, 0.7511, 0.5353], ["B", 0.5599, 0.1476, 0.6339], ["B", 0.7856, 0.7887, 0.8276], ["Y", 0.2382, 0.6355, 0.9036], ["O", 0.1367, 0.0693, 0.4807], ["B", 0.4104, 0.1335, 0.6766], ["B", 0.8346, 0.6935, 0.5912], ["B", 0.3832, 0.8501, 0.4622], ["B", 0.0782, 0.4398, 0.5797], ["B", 0.3794, 0.6475, 0.5682], ["O", 0.612, 0.015, 0.9598], ["O", 0.1269, 0.8851, 0.5962], ["O", 0.8806, 0.9507, 0.5565], ["O", 0.199, 0.2315, 0.4645], ["O", 0.2137, 0.2207, 0.7995], ["O", 0.856, 0.3554, 0.6345], ["O", 0.6314, 0.1598, 0.9952], ["O", 0.5849, 0.3033, 0.7992], ["O", 0.411, 0.4022, 0.9837], ["B", 0.1083, 0.8078, 0.7927], ["B", 0.4906, 0.6165, 0.8709], ["O", 0.8004, 0.536, 0.9009], ["O", 0.7274, 0.0738, 0.6971], ["O", 0.349, 0.3596, 0.4282], ["B", 0.0649, 0.7983, 0.4934], ["B", 0.629, 0.2796, 0.5056], ["B", 0.6909, 0.8357, 0.5852], ["O", 0.1318, 0.4101, 0.8355], ["O", 0.3499, 0.3236, 0.8113], ["O", 0.344, 0.0656, 0.6634], ["B", 0.8816, 0.8697, 0.5769], ["O", 0.2385, 0.404, 0.4756], ["O", 0.2922, 0.127, 0.8663], ["B", 0.7475, 0.4472, 0.8062], ["B", 0.905, 0.779, 0.8762], ["Y", 0.4458, 0.9758, 0.9435], ["O", 0.3337, 0.9576, 0.8406], ["B", 0.8076, 0.5561, 0.6292], ["B", 0.5181, 0.4248, 0.5276], ["B", 0.0451, 0.8574, 0.6149], ["B", 0.0751, 0.5938, 0.9628], ["B", 0.12, 0.2435, 0.7215], ["Y", 0.3934, 0.8044, 0.8539], ["O", 0.1337, 0.6469, 0.5682], ["O", 0.9652, 0.78, 0.9595], ["O", 0.6888, 0.7374, 0.823], ["O", 0.6531, 0.6037, 0.9267], ["O", 0.1246, 0.3784, 0.9219], ["O", 0.8399, 0.7284, 0.8539], ["B", 0.3287, 0.4177, 0.4575], ["B", 0.2233, 0.7115, 0.6338], ["O", 0.7148, 0.6842, 0.4589], ["B", 0.9183, 0.5402, 0.7927], ["O", 0.3098, 0.5826, 0.5728], ["O", 0.9536, 0.7239, 0.9007], ["O", 0.877, 0.0403, 0.8454], ["O", 0.0467, 0.8393, 0.6489], ["O", 0.9042, 0.0933, 0.5216], ["B", 0.3003, 0.2742, 0.7867], ["O", 0.2478, 0.4997, 0.9413], ["B", 0.59, 0.7668, 0.8322], ["O", 0.4229, 0.3225, 0.8741], ["B", 0.6783, 0.2839, 0.7873], ["O", 0.5031, 0.5409, 0.9597], ["B", 0.1479, 0.1404, 0.456], ["O", 0.9092, 0.3595, 0.4442], ["O", 0.7813, 0.8938, 0.8342], ["O", 0.479, 0.3892, 0.9272], ["O", 0.0854, 0.5448, 0.8761], ["B", 0.9461, 0.1068, 0.8591], ["O", 0.557, 0.0391, 0.4626], ["B", 0.3184, 0.5948, 0.8199], ["O", 0.3718, 0.191, 0.5743], ["B", 0.971, 0.3133, 0.4679], ["O", 0.846, 0.6268, 0.4967], ["B", 0.7365, 0.4273, 0.4928], ["O", 0.8981, 0.382, 0.693], ["B", 0.1377, 0.1689, 0.7823], ["B", 0.8847, 0.7115, 0.7665], ["B", 0.9393, 0.8821, 0.4567], ["O", 0.7685, 0.4297, 0.5261], ["B", 0.8419, 0.0189, 0.533], ["O", 0.3314, 0.7155, 0.9412], ["B", 0.0902, 0.1146, 0.9013], ["O", 0.5156, 0.7213, 0.9462], ["O", 0.7964, 0.7965, 0.5796], ["B", 0.3105, 0.0427, 0.8526], ["O", 0.8272, 0.5198, 0.8082], ["B", 0.9401, 0.2983, 0.8642], ["O", 0.2223, 0.5793, 0.8377], ["O", 0.3559, 0.8541, 0.4285], ["O", 0.6269, 0.7964, 0.6063], ["Y", 0.2589, 0.2916, 0.8583], ["O", 0.2702, 0.7878, 0.6136], ["O", 0.1253, 0.1296, 0.4225], ["O", 0.6234, 0.6494, 0.9866], ["O", 0.0922, 0.9049, 0.8059], ["B", 0.1466, 0.715, 0.5431], ["O", 0.8846, 0.7789, 0.7395], ["O", 0.1219, 0.7315, 0.4661], ["O", 0.1554, 0.0887, 0.9864], ["O", 0.1073, 0.7947, 0.7577], ["O", 0.8468, 0.9525, 0.7619], ["O", 0.1923, 0.7439, 0.6661], ["B", 0.8548, 0.8554, 0.7627], ["B", 0.7398, 0.5419, 0.9301], ["O", 0.0957, 0.2028, 0.7531], ["O", 0.7456, 0.0104, 0.5198], ["O", 0.7572, 0.3609, 0.7879], ["Y", 0.8077, 0.1107, 0.7466], ["O", 0.9373, 0.2295, 0.4852], ["B", 0.1197, 0.8143, 0.6729], ["O", 0.4302, 0.8412, 0.9105], ["O", 0.5385, 0.5276, 0.8705], ["O", 0.2246, 0.7577, 0.8644], ["O", 0.1204, 0.8948, 0.4947], ["O", 0.9202, 0.6178, 0.7688], ["B", 0.4207, 0.7533, 0.9314], ["B", 0.0841, 0.6392, 0.4556], ["O", 0.3312, 0.9057, 0.5368], ["O", 0.733, 0.5089, 0.4714], ["B", 0.8601, 0.939, 0.851], ["O", 0.6677, 0.1535, 0.4366], ["O", 0.8957, 0.6507, 0.5682], ["B", 0.4482, 0.1229, 0.5818], ["O", 0.3101, 0.701, 0.8139], ["O", 0.0016, 0.5866, 0.4692], ["O", 0.8005, 0.3312, 0.5774], ["O", 0.478, 0.8877, 0.4694], ["O", 0.0093, 0.4948, 0.7996], ["O", 0.0629, 0.7461, 0.5247], ["B", 0.6621, 0.9607, 0.5331], ["B", 0.4647, 0.4468, 0.9564], ["O", 0.2087, 0.6168, 0.6232], ["B", 0.8129, 0.3922, 0.605], ["B", 0.764, 0.6102, 0.4756], ["O", 0.777, 0.4911, 0.6039], ["O", 0.1214, 0.2161, 0.8961], ["O", 0.0889, 0.6689, 0.9355], ["O", 0.4168, 0.0325, 0.5021], ["O", 0.5731, 0.9475, 0.5175], ["O", 0.0591, 0.3428, 0.5676], ["O", 0.6678, 0.1363, 0.6394], ["B", 0.0878, 0.9777, 0.4787], ["O", 0.507, 0.1486, 0.6634], ["O", 0.4214, 0.895, 0.9896], ["Y", 0.4971, 0.4073, 0.8289], ["B", 0.0309, 0.4269, 0.8254], ["O", 0.9618, 0.8098, 0.4796], ["B", 0.2844, 0.1669, 0.5566], ["O", 0.8424, 0.5212, 0.6597], ["B", 0.001, 0.7311, 0.932], ["O", 0.3907, 0.1902, 0.7049], ["O", 0.8942, 0.2169, 0.7193], ["O", 0.135, 0.0566, 0.9253], ["O", 0.5281, 0.1593, 0.6021], ["O", 0.2438, 0.457, 0.8816], ["O", 0.8717, 0.8814, 0.4311], ["O", 0.9257, 0.3182, 0.897], ["B", 0.964, 0.1756, 0.5149], ["O", 0.1149, 0.9746, 0.75], ["O", 0.9407, 0.2053, 0.8481], ["O", 0.6828, 0.2734, 0.5374], ["B", 0.2293, 0.4168, 0.9178], ["B", 0.5057, 0.9805, 0.4908], ["B", 0.1902, 0.0586, 0.9548], ["Y", 0.4813, 0.87, 0.5885], ["O", 0.7022, 0.3353, 0.4794], ["O", 0.1708, 0.4767, 0.5854], ["O", 0.0046, 0.5235, 0.9587], ["B", 0.6973, 0.1066, 0.6694], ["B", 0.4048, 0.3477, 0.907], ["O", 0.8042, 0.6596, 0.6217], ["O", 0.2854, 0.0144, 0.9548], ["O", 0.0463, 0.198, 0.5336], ["B", 0.168, 0.3302, 0.472], ["O", 0.0003, 0.9738, 0.4577], ["O", 0.9817, 0.5489, 0.5277], ["B", 0.1066, 0.2597, 0.5541], ["B", 0.1019, 0.987, 0.7846], ["O", 0.6657, 0.4752, 0.825], ["O", 0.1282, 0.6157, 0.9924], ["B", 0.1129, 0.8772, 0.7363], ["B", 0.0913, 0.2794, 0.9237], ["O", 0.0166, 0.0714, 0.8819], ["B", 0.8668, 0.4181, 0.6629], ["O", 0.9192, 0.8819, 0.8732], ["O", 0.1165, 0.8684, 0.7023]]}, "definitions": "The barrier for holes is the channel's valence edge less the insulator's, and that for electrons is the insulator's conduction edge less the channel's. By our own rule, the glass's valence edge passes over one filled level for every 20 anions, which in oxides usually puts it 0.2 to 0.7 eV under the highest, and with nitrogen can put it further. Its conduction edge passes over up to as many empty levels that are spread over fewer than ten atoms.", "notes_on_the_results": {"caveats": ["The channel has next to no gap in this calculation, and any that the real one has would lower the barrier for electrons."]}, "run_times": ["r²SCAN and HSE06 on the channel's crystal in our DFT code (8 atoms): 59 s on 16 vCPUs (AMD EPYC).", "melt, quench and vibrations of the glass with PET-MAD, 6 runs (125 atoms): 1,963 to 2,619 s each on 4 vCPUs (AMD EPYC).", "r²SCAN relaxation of the glass in our DFT code, 6 runs (125 atoms): 328 to 1,206 s each on 16 vCPUs (Intel Xeon).", "levels of the glass in our DFT code, once with HSE06 and twice with dielectric-dependent PBE0, 6 runs (125 atoms): 418 to 707 s each on 16 vCPUs (Intel Xeon).", "melt and quench of the insulator on the channel with PET-MAD, 10 runs (325 atoms): 1,484 to 2,326 s each on 16 vCPUs (AMD EPYC, Intel Xeon).", "r²SCAN relaxation of the stack in our DFT code, 10 runs (325 atoms): 506 to 1,696 s each on 16 vCPUs (AMD EPYC, Intel Xeon)."]}